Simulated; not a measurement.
{"formula": "C22H14Cl2O", "space_group": "Pc", "property": "electric field gradients and quadrupole couplings", "method": {"name": "r²SCAN+rVV10", "program": "dft", "known_error": "In our tests on 74 crystals, 83 quadrupole couplings of various elements lay typically 10% from the measured ones, and within 25% four times in five, though small ones can be far off."}, "notes": ["The gradients are for atoms at rest. Vzz is the tensor's principal value of largest size. A coupling is the size of eQVzz/h, for the isotope's tabulated quadrupole moment Q (Stone, IAEA, INDC(NDS)-0833, 2021). A site's number counts its element's sites in the structure's order.", "Our tests had no ²H. Where water or a CH₃, NH₃ or NH₄ group turns, a measured coupling is an average, and can be far smaller.", "The remaining notes are on the crystal's structure and ground state.", "In a crystal of molecules, the gap in r²SCAN+rVV10 was typically 35 to 45% narrower than by G₀W₀ in our tests."], "caution": "Some of these results are doubtful; see the notes after them.", "values": {"sites": {"C1": {"Vzz_1e21_V_per_m2": 3.12, "asymmetry": 0.11}, "C2": {"Vzz_1e21_V_per_m2": 2.8, "asymmetry": 0.22}, "C3": {"Vzz_1e21_V_per_m2": 2.43, "asymmetry": 0.42}, "C4": {"Vzz_1e21_V_per_m2": 2.22, "asymmetry": 0.32}, "C5": {"Vzz_1e21_V_per_m2": 3.77, "asymmetry": 0.34}, "C6": {"Vzz_1e21_V_per_m2": 2.99, "asymmetry": 0.14}, "C7": {"Vzz_1e21_V_per_m2": 2.55, "asymmetry": 0.4}, "C8": {"Vzz_1e21_V_per_m2": 2.76, "asymmetry": 0.2}, "C9": {"Vzz_1e21_V_per_m2": 2.17, "asymmetry": 0.67}, "C10": {"Vzz_1e21_V_per_m2": 2.41, "asymmetry": 0.4}, "C11": {"Vzz_1e21_V_per_m2": 3.07, "asymmetry": 0.28}, "C12": {"Vzz_1e21_V_per_m2": 2.57, "asymmetry": 0.08}, "C13": {"Vzz_1e21_V_per_m2": 2.62, "asymmetry": 0.33}, "C14": {"Vzz_1e21_V_per_m2": 2.4, "asymmetry": 0.26}, "C15": {"Vzz_1e21_V_per_m2": 2.41, "asymmetry": 0.26}, "C16": {"Vzz_1e21_V_per_m2": -3.52, "asymmetry": 0.88}, "C17": {"Vzz_1e21_V_per_m2": -3.43, "asymmetry": 0.8}, "C18": {"Vzz_1e21_V_per_m2": 2.17, "asymmetry": 0.16}, "C19": {"Vzz_1e21_V_per_m2": 2.41, "asymmetry": 0.21}, "C20": {"Vzz_1e21_V_per_m2": 2.23, "asymmetry": 0.42}, "C21": {"Vzz_1e21_V_per_m2": 3.62, "asymmetry": 0.2}, "C22": {"Vzz_1e21_V_per_m2": 3.08, "asymmetry": 0.1}, "H1": {"Vzz_1e21_V_per_m2": 2.87, "asymmetry": 0.07, "isotope": "2H", "quadrupole_coupling_size_MHz": 0.199, "highest_NQR_line_MHz": 0.152}, "H2": {"Vzz_1e21_V_per_m2": 2.78, "asymmetry": 0.06, "isotope": "2H", "quadrupole_coupling_size_MHz": 0.192, "highest_NQR_line_MHz": 0.147}, "H3": {"Vzz_1e21_V_per_m2": 2.89, "asymmetry": 0.05, "isotope": "2H", "quadrupole_coupling_size_MHz": 0.2, "highest_NQR_line_MHz": 0.153}, "H4": {"Vzz_1e21_V_per_m2": 2.87, "asymmetry": 0.06, "isotope": "2H", "quadrupole_coupling_size_MHz": 0.198, "highest_NQR_line_MHz": 0.151}, "H5": {"Vzz_1e21_V_per_m2": 2.9, "asymmetry": 0.06, "isotope": "2H", "quadrupole_coupling_size_MHz": 0.201, "highest_NQR_line_MHz": 0.154}, "H6": {"Vzz_1e21_V_per_m2": 2.86, "asymmetry": 0.06, "isotope": "2H", "quadrupole_coupling_size_MHz": 0.197, "highest_NQR_line_MHz": 0.151}, "H7": {"Vzz_1e21_V_per_m2": 2.77, "asymmetry": 0.08, "isotope": "2H", "quadrupole_coupling_size_MHz": 0.191, "highest_NQR_line_MHz": 0.147}, "H8": {"Vzz_1e21_V_per_m2": 2.91, "asymmetry": 0.06, "isotope": "2H", "quadrupole_coupling_size_MHz": 0.201, "highest_NQR_line_MHz": 0.154}, "H9": {"Vzz_1e21_V_per_m2": 2.87, "asymmetry": 0.07, "isotope": "2H", "quadrupole_coupling_size_MHz": 0.199, "highest_NQR_line_MHz": 0.153}, "H10": {"Vzz_1e21_V_per_m2": 2.83, "asymmetry": 0.08, "isotope": "2H", "quadrupole_coupling_size_MHz": 0.196, "highest_NQR_line_MHz": 0.151}, "H11": {"Vzz_1e21_V_per_m2": 2.86, "asymmetry": 0.06, "isotope": "2H", "quadrupole_coupling_size_MHz": 0.197, "highest_NQR_line_MHz": 0.151}, "H12": {"Vzz_1e21_V_per_m2": 2.89, "asymmetry": 0.07, "isotope": "2H", "quadrupole_coupling_size_MHz": 0.2, "highest_NQR_line_MHz": 0.153}, "H13": {"Vzz_1e21_V_per_m2": 2.7, "asymmetry": 0.07, "isotope": "2H", "quadrupole_coupling_size_MHz": 0.186, "highest_NQR_line_MHz": 0.143}, "H14": {"Vzz_1e21_V_per_m2": 2.88, "asymmetry": 0.06, "isotope": "2H", "quadrupole_coupling_size_MHz": 0.199, "highest_NQR_line_MHz": 0.152}, "O": {"Vzz_1e21_V_per_m2": -21.0, "asymmetry": 0.24, "isotope": "17O", "quadrupole_coupling_size_MHz": 13.0, "highest_NQR_line_MHz": 3.86}, "Cl1": {"Vzz_1e21_V_per_m2": 34.7, "asymmetry": 0.11, "Vzz_axis": "towards a neighbouring C", "isotope": "35Cl", "quadrupole_coupling_size_MHz": 68.5, "highest_NQR_line_MHz": 34.3}, "Cl2": {"Vzz_1e21_V_per_m2": 34.0, "asymmetry": 0.08, "Vzz_axis": "towards a neighbouring C", "isotope": "35Cl", "quadrupole_coupling_size_MHz": 67.2, "highest_NQR_line_MHz": 33.6}}}, "structure": {"cell": {"a": 4.356, "b": 19.764, "c": 9.557, "beta": 95.37}, "sites": [["C", "2a", 0, 0.0376, 0], ["C", "2a", 0.1002, 0.1564, 0.0362], ["C", "2a", 0.1057, 0.2396, 0.6085], ["C", "2a", 0.1317, 0.2915, 0.5081], ["C", "2a", 0.1719, 0.3471, 0.1606], ["C", "2a", 0.1347, 0.0409, 0.8737], ["C", "2a", 0.2277, 0.1608, 0.9073], ["C", "2a", 0.2478, 0.1017, 0.8275], ["C", "2a", 0.3049, 0.2565, 0.7367], ["C", "2a", 0.3476, 0.3422, 0.5689], ["C", "2a", 0.3457, 0.2257, 0.8636], ["C", "2a", 0.4564, 0.4024, 0.5162], ["C", "2a", 0.452, 0.321, 0.7061], ["C", "2a", 0.667, 0.4411, 0.6002], ["C", "2a", 0.6668, 0.3585, 0.7896], ["C", "2a", 0.7692, 0.4184, 0.7342], ["C", "2a", 0.7452, 0.1833, 0.4462], ["C", "2a", 0.7738, 0.2327, 0.3449], ["C", "2a", 0.9041, 0.186, 0.5787], ["C", "2a", 0.9634, 0.2884, 0.3764], ["C", "2a", 0.9694, 0.3452, 0.2749], ["C", "2a", 0.983, 0.0957, 0.0812], ["H", "2a", 0.0854, 0.2016, 0.0998], ["H", "2a", 0.2438, 0.3954, 0.1201], ["H", "2a", 0.1518, -0.0042, 0.8103], ["H", "2a", 0.3237, 0.3046, 0.1474], ["H", "2a", 0.3828, 0.4196, 0.4108], ["H", "2a", 0.3562, 0.1037, 0.7299], ["H", "2a", 0.4824, 0.2535, 0.9459], ["H", "2a", 0.6454, 0.2282, 0.2427], ["H", "2a", 0.7546, 0.4881, 0.5615], ["H", "2a", 0.7516, 0.3429, 0.8947], ["H", "2a", 0.8768, 0.0939, 0.1793], ["H", "2a", 0.8717, 0.1467, 0.6544], ["H", "2a", 0.8982, 0.394, 0.3142], ["H", "2a", 0.9082, 0.0099, 0.5345], ["O", "2a", 0.8496, 0.3322, 0.1328], ["Cl", "2a", 0.5046, 0.1145, 0.4054], ["Cl", "2a", 1.036, 0.4673, 0.8366]], "relaxed_in": "r²SCAN+rVV10", "starting_structure": "a measured one from the Crystallography Open Database"}, "ground_state": {"method": "r²SCAN+rVV10", "program": "dft", "energy_above_hull_meV_per_atom": 233, "magnetic_order": "none"}, "notes_on_the_results": {"notes": ["By Löwdin's projections, Cl1's p orbital along the axis of Vzz holds 1.28 electrons, and the two across it 1.94 each on average; Cl2's p orbital along the axis of Vzz holds 1.29 electrons, and the two across it 1.94 each on average. These counts move charge from anions to cations, so they compare only between sites with like neighbours, and to about 0.03 electron. In our tests such counts followed large changes of a gradient, but not always those of about 10%.", "Where the asymmetry is near 1, Vzz's sign and axis say little.", "The remaining notes are on the crystal's structure and ground state.", "The crystal's relaxation moved far from the starting structure.", "Its volume ends 5% smaller than in the measured structure from which it began. The calculation leaves out thermal and zero-point expansion."]}, "run_times": {"this_property": ["r²SCAN+rVV10 single point with electric field gradients (78 atoms, 48 k-points): 29 s on 16 vCPUs (AMD EPYC).", "r²SCAN+rVV10 single point (78 atoms, 48 k-points): 1.8 min on 16 vCPUs (Intel Xeon).", "Together these used 37 vCPU-minutes."]}}